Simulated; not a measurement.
{"formula": "CaRh2", "space_group": "Fd-3m", "property": "Bader charges", "method": {"name": "r²SCAN, with Bader's analysis of the density", "program": "our DFT code", "known_error": "In our tests on over 100 crystals, our DFT code's and VASP's mean charges of an element differed by 0.01 e in the median, and by about 0.3 e at most, in perchlorates, where our DFT code's match a calculation with all the electrons."}, "notes": ["A Bader charge is not an oxidation state: in a salt it's usually smaller, and in an alloy it also counts how the atoms share the space.", "Our own script averages the atoms' charges, and gives any maximum of the density on a bond between two like atoms of a non-metal or metalloid to those atoms.", "Electrons between the atoms, as in an electride, count as an atom's unless the density has a maximum there.", "The remaining notes are on the crystal's structure and ground state.", "A real form can lie above another if it is made at high pressure or temperature. DFT can also misrank two forms, as r²SCAN puts rutile above anatase, and hcp Co above bcc."], "caution": "The crystal's structure or ground state is in some doubt; see the notes after the results.", "values": {"mean_charges_e": {"Ca": 1.34, "Rh": -0.67}, "mean_basin_volumes_Å3": {"Ca": 12.6, "Rh": 20.1}}, "structure": {"origin_choice": 2, "cell": {"a": 7.502}, "sites": [["Ca", "8a", 0.125, 0.125, 0.125], ["Rh", "16d", 0.5, 0.5, 0.5]], "relaxed_in": "r²SCAN", "starting_structure": "a calculated one from the Materials Project"}, "ground_state": {"method": "r²SCAN", "program": "our DFT code", "energy_above_hull_meV_per_atom": 7, "magnetic_order": "none"}, "notes_on_the_results": {"notes": ["The remaining notes are on the crystal's structure and ground state.", "The crystal lies 7 meV per atom above another structure of this formula, one built by analogy with a form of Ca₂RhAl₃, in space group P6_3/mmc."]}, "run_times": {"this_property": ["Our DFT code, r²SCAN single point with Bader charges (6 atoms, 1,024 k-points): 4 s on 4 vCPUs (AMD EPYC)."]}}